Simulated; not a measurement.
{"step": "Co(CH2CHCH2)(CO)3* + H* → Co(CO)3* + CH3CHCH2*", "face": "CoSi₂(110)", "about": "Part of a network of reactions for the thermal atomic layer deposition of CoSi2 on itself. The slab was cut from the crystal at rev-vdW-DF2's lattice (a = 5.349 Å), and is 7.6 Å thick, with its lowest 60% of atoms held and Co and Si outermost. In rev-vdW-DF2 its surface energy is 16% above that of the lowest face that was tried, (111), at chemical potentials midway between those of the film's equilibria with its two neighbouring solids. In rev-vdW-DF2's tests of this slab with Cl, CO and an adatom, a finer k-mesh than the energies' moved an energy of adsorption by up to 0.03 eV (1.8%), a wider cell (where the site was the same) by 0.02 eV (1.3%), and more held layers by 0.03 eV (1.8%), where the percentages are of those energies' mean size.", "method": "Plane-wave PAW DFT in our DFT code. rev-vdW-DF2 made the structures and vibrations, from starts that learned potentials proposed, and r²SCAN+rVV10, optB88-vdW and RPBE are single points on those structures. optB88-vdW is close kin to rev-vdW-DF2, so their agreement shows little, and RPBE has no dispersion, so it binds large fragments too weakly. A star marks what is adsorbed. Each fragment is alone in its cell on a clean face, where a film that grows is crowded and rough. Energies are electronic, with no zero-point energy unless they say so. The slab is Co40Si80, with its lowest 72 atoms held, in a cell of 1.62 nm² by 27.5 Å, with a dipole correction. Its k-mesh is 2×2 shifted for structures and 2×2 shifted for energies, which are extrapolated from a Gaussian smearing of 0.2 eV. Each energy had a search for lower electronic states. rev-vdW-DF2's also tested for a magnet, and the other methods have spin only where it found one. Wavenumbers are with the slab held still, so by the reduced mass the stretch of a bond to one of its atoms is too low, by up to about half where that atom is much the lighter. Reactants and products are each at their lowest found, and apart, from runs that aren't among those timed here. For a metal complex that any cycle doses, a whole silane, H2, O2, O3 and N2O, that is only among the forms in which it lands from the gas. Atoms count as bonded within 1.22 times the sum of their covalent radii plus 0.1 Å, and hollows of different stacking aren't told apart.", "search": "The learned potential PET-MAD began 64 scans, and refined the lowest. Another learned potential climbed from 32 copies of the lowest tops. DFT tried 4 of the lowest paths, and a lower one may exist. Moves between sites and conformers are taken to be faster than the step. One calculator jumped between all these structures, which is the likely cause of any warning on its trajectory's energy.", "known_errors": ["Against 15 barriers of small molecules on Ru, Rh, Ir and NiAl, derived from measurements (three are those of functionals that match molecular beams, one of them RPBE), the mean absolute error was 0.41 eV (46% of the mean size) in rev-vdW-DF2, 0.50 (55%) in r²SCAN+rVV10, 0.35 (39%) in optB88-vdW and 0.16 (18%) in RPBE. On average rev-vdW-DF2 put the 7 from the gas 0.56 eV (77%) too low, the 5 splittings on the surface 0.29 eV (31%) too low and the 3 recombinations 0.28 eV (22%) too high. In rev-vdW-DF2, 29 differences between them of over 0.2 eV (0.87 on average) were 58% off, and 86% had the right sign. So rev-vdW-DF2 missed our pass mark (0.2 eV and 25%, with differences under 50% off and 85% right in sign). RPBE met it. Trends between faces are barely tested. No measured case had a halogen, a precursor or a large ligand, or was on Mo or a silicide.", "In all 26 whole reactions that were checked against tabulated enthalpies (of metal halides, carbonyls and RuO₄), all four methods put the way from the gaseous precursor to the film too far uphill, by a mean 1.6 to 1.9 eV a molecule (47% to 57% of the mean size). Their spread doesn't show this error, and how it's shared among the steps is unknown.", "A random 162 steps were searched again on PET-MAD alone, about three times as hard and from another seed. In rev-vdW-DF2 its top was over 0.1 eV lower (about 14% of a typical barrier) in 24, and that much higher in 11. Only 10 of the lower ones were converged saddles that lead to the products, and those were at most 0.5 eV lower.", "As a test of the program alone, VASP made r²SCAN+rVV10 single points on the same structures for 1099 steps of smaller fragments without spin. Its barriers differed from our DFT code's by a mean 0.004 eV (0.6% of their mean size), and by at most 0.03."], "outcome": "On the lowest proposed path DFT couldn't converge this step's saddle, so the barrier is only an estimate, which may be too high or too low. The top is no stationary point: DFT relaxed it with its reacting coordinates held where PET-MAD's path was highest, and with springs on any other bond within the adsorbate that was about to part. Its distances from the slab were held too, as a first relaxation slid away from that point or was otherwise unsound. ", "reaction_energy_eV": {"rev-vdW-DF2": -3.02, "r²SCAN+rVV10": -3.23, "optB88-vdW": -2.96, "RPBE": -2.69, "range": "0.54 eV, 18% of their mean size (0.27 eV without RPBE)", "signs": "agree"}, "in_rev-vdW-DF2": {"apart": {"Co(CH2CHCH2)(CO)3*": "no bond to the slab", "H*": "H to 1 Co and 1 Si", "Co(CO)3*": "Co to 2 Co and 2 Si; C to 1 Co", "CH3CHCH2*": "C to 1 Si (×2)"}, "at_the_top": {"bonds_to_the_slab_Å": {"H16–Co(s)": [1.65], "H16–Si(s)": [1.69]}, "own_bonds_Å": {"Co1–C2": 2.15, "Co1–C5": 2.08, "C2–C5": 1.41, "Co1–C7": 2.14, "C5–C7": 1.41, "Co1–C10": 1.79, "C10–O11": 1.15, "Co1–C12": 1.77, "C12–O13": 1.15, "Co1–C14": 1.78, "C14–O15": 1.15}, "bader_charge_e": -0.45, "bader_charges_e": {"Co1": 0.66, "C2": -0.11, "C5": -0.08, "C7": -0.11, "C10": 0.95, "O11": -1.11, "C12": 0.92, "O13": -1.13, "C14": 0.92, "O15": -1.13}, "work_function_eV": {"clean": 5.1, "with_it": 4.73}, "d_band_centre_of_the_bonded_atoms_when_clean_eV": -1.16, "largest_move_of_a_slab_atom_Å": 0.1, "wavenumbers_cm-1": "22 27 35 41 54 59 86 95 113 123 131 165 307 331 333 361 411 441 457 474 493 507 529 551 564 578 758 778 905 920 940 959 1006 1016 1192 1213 1381 1402 1467 1487 1975 1988 2030 2953 3038 3042 3120 3123", "structure_Å": "Co1 0.00 0.00 3.63; C2 0.24 2.13 3.70; H3 0.15 2.37 4.76; H4 -0.36 2.75 3.03; C5 1.40 1.49 3.21; H6 1.65 1.55 2.15; C7 2.03 0.53 4.03; H8 2.09 0.67 5.11; H9 2.82 -0.09 3.59; C10 -0.40 -0.28 5.35; O11 -0.65 -0.50 6.46; C12 -1.66 0.19 3.02; O13 -2.79 0.35 2.89; C14 0.50 -1.62 3.09; O15 0.86 -2.71 2.96; H16 0.21 2.72 1.00; Co(s) 1.53 2.55 0.03; Si(s) -0.67 1.70 -0.03"}}, "notes": ["Co(CH2CHCH2)(CO)3* is taken as it lands from the gas, with no full bond from its Co to the slab. A form with one may be much lower, and may be the one in which it lands on another face.", "Whatever has over nine atoms other than H is in a wider cell than the rest. Each energy is taken against its own cell's clean slab."], "run_times": ["a search for a fragment's poses with the learned potential PET-MAD (135 atoms): 2,469 s on 16 vCPUs (Intel Xeon).", "a search for a step's saddles with the learned potential PET-MAD (136 atoms): 8,065 s on 16 vCPUs (AMD EPYC).", "rev-vdW-DF2 search for a saddle and its ends in our DFT code, with the learned potential PET-MAD choosing the steps (136 atoms): 8,520 s on 16 vCPUs (Intel Xeon).", "rev-vdW-DF2 relaxation of a slab in our DFT code (120 atoms): 55 s on 16 vCPUs (AMD EPYC).", "rev-vdW-DF2 single point on a slab in our DFT code, with a search for lower electronic states, 3 runs (120 to 136 atoms): 70 to 449 s each on 16 vCPUs (AMD EPYC, Intel Xeon).", "r²SCAN+rVV10 single point on a slab in our DFT code, with a search for lower electronic states, 2 runs (120 to 136 atoms): 239 to 290 s each on 16 vCPUs (AMD EPYC, Intel Xeon).", "optB88-vdW single point on a slab in our DFT code, with a search for lower electronic states, 2 runs (120 to 136 atoms): 33 to 55 s each on 16 vCPUs (AMD EPYC).", "RPBE single point on a slab in our DFT code, with a search for lower electronic states, 2 runs (120 to 136 atoms): 49 to 114 s each on 16 vCPUs (AMD EPYC, Intel Xeon).", "searches for saddles and their ends with a learned potential, and not DFT (136 atoms): 15 s on one shared H100.", "rev-vdW-DF2 relaxation of a held top in our DFT code, with the learned potential PET-MAD choosing the steps (136 atoms): 100 s on 16 vCPUs (AMD EPYC).", "rev-vdW-DF2 force constants of an adsorbate by finite differences in our DFT code, 3 runs (136 atoms): 871 to 1,914 s each on 16 vCPUs (AMD EPYC, Intel Xeon)."]}